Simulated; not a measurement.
{"formula": "Ac2ONBr", "space_group": "I-4m2", "property": "spin–orbit splittings at the band edges", "method": {"name": "r²SCAN with spin–orbit coupling", "program": "dft", "known_error": "In our tests on 11 semiconductors with no atom heavier than tellurium, r²SCAN's split-off energies were typically 5% under the measured ones (in Carrier and Wei, arXiv:cond-mat/0403409), while its gaps are usually too narrow, and its spin splittings have had only one test against measurement (Sakano et al., arXiv:1205.3005)."}, "notes": ["The bands, and so the gap, were made self-consistent with spin–orbit coupling, with no atom moved.", "Coordinates of k are in the reciprocal axes of the conventional cell.", "The remaining notes are on the crystal's structure and ground state.", "The gap in r²SCAN+rVV10 is typically 20 to 30% too narrow, by our tests."], "structure": {"cell": {"a": 4.253, "c": 13.556}, "sites": [["Ac", "4e", 0, 0, 0.3381], ["O", "2c", 0, 0.5, 0.25], ["N", "2d", 0, 0.5, 0.75], ["Br", "2a", 0, 0, 0]], "relaxed_in": "r²SCAN+rVV10", "starting_structure": "a calculated one from the Alexandria database"}, "values": {"r²SCAN_gap_without_the_coupling_eV": 1.37, "r²SCAN_gap_with_the_coupling_eV": 1.35, "valence_top_at": "zone-boundary point k = (0.5, 0.5, 0.5)", "conduction_bottom_at": "Γ", "valence_spin_splitting_meV": 43, "conduction_spin_splitting_meV": 0, "conduction_spin_splitting_coefficient_α_eV_Å": 0.06}, "ground_state": {"method": "r²SCAN+rVV10", "program": "dft", "energy_above_hull_meV_per_atom": 15, "magnetic_order": "none"}, "notes_on_the_results": {"notes": ["Without the coupling, neither edge is a threefold level that lies clear of the other bands, so no split-off energy is given.", "Spins at the valence edge: the band's two branches lie 43 meV apart, with their spins along [0 0 1]. The edge is a valley away from the k-points at which time reversal makes them meet, so it has no linear coefficient. Of such points the band comes nearest to the edge at the zone-boundary point k = (0.5, 0.5, 0), 21 meV lower, near which its branches part by 2αk, with α of 0.29 eV Å along [1 1 0] and 0.15 across it.", "Spins at the conduction edge: the band's two branches lie within 1 meV of each other. Near Γ they part by 2αk, with a linear coefficient α of 0.06 eV Å across [0 0 1] and next to nothing along it. The spins turn the opposite way to k as k goes round the point, in Dresselhaus's pattern. Their component along any one axis makes up at most 50% of their squared length, with each direction of k weighted by its splitting squared. Rashba's pattern makes up 0% of the spins' squared length, with the same weights."]}, "run_times": {"this_property": ["r²SCAN single point, 2 runs (5 atoms): 3 s (72 k-points) and 10 s (288 k-points) on 4 vCPUs.", "r²SCAN single point with band energies, 2 runs (5 atoms, 72 k-points): 3 s (bands at 7 k-points) and 7 s (bands at 54 k-points) on 4 vCPUs (AMD EPYC).", "r²SCAN+SOC single point with band energies (5 atoms, 72 k-points, with a search for the band edges over many further k-points): 21 s on 16 vCPUs (AMD EPYC).", "Together these used 7.1 vCPU-minutes."]}}